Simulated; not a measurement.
{"formula": "CsKPtP2", "space_group": "Cmcm", "property": "electric field gradients and quadrupole couplings", "method": {"name": "r²SCAN+rVV10", "program": "dft", "known_error": "In our tests on 74 crystals, 83 quadrupole couplings of various elements lay typically 10% from the measured ones, and within 25% four times in five, though small ones can be far off."}, "notes": ["The gradients are for atoms at rest. Vzz is the tensor's principal value of largest size. A coupling is the size of eQVzz/h, for the isotope's tabulated quadrupole moment Q (Stone, IAEA, INDC(NDS)-0833, 2021).", "Spin–orbit coupling is left out, which can move the gradients at and beside Pt. In our tests it moved some heavy elements' by next to nothing, and Bi's in Bi₂Se₃ by over half."], "caution": "The crystal's structure or ground state is in some doubt; see the notes after the results.", "values": {"sites": {"Cs": {"Vzz_1e21_V_per_m2": -6.21, "asymmetry": 0.15, "isotope": "133Cs", "quadrupole_coupling_size_MHz": 0.515, "highest_NQR_line_MHz": 0.11}, "K": {"Vzz_1e21_V_per_m2": -2.26, "asymmetry": 0.17, "Vzz_axis": "along b", "isotope": "39K", "quadrupole_coupling_size_MHz": 3.29, "highest_NQR_line_MHz": 1.65}, "Pt": {"Vzz_1e21_V_per_m2": null}, "P": {"Vzz_1e21_V_per_m2": 4.36, "asymmetry": 0.56}}}, "structure": {"cell": {"a": 6.756, "b": 13.283, "c": 6.165}, "sites": [["Cs", "4c", 0, 0.4025, 0.25], ["K", "4c", 0, 0.7886, 0.25], ["Pt", "4a", 0, 0, 0], ["P", "8g", 0.1615, 0.1115, 0.25]], "relaxed_in": "r²SCAN+rVV10", "starting_structure": "a calculated one, made by putting other elements into a structure from the Materials Project or the Crystallography Open Database and relaxing it with the learned potential PET-OMat"}, "ground_state": {"method": "r²SCAN+rVV10", "program": "dft", "energy_above_hull_meV_per_atom": 0, "magnetic_order": "none"}, "notes_on_the_results": {"notes": ["In 10²¹ V/m², Vzz comes out as +21.3 (asymmetry 0.14) at Pt. That isn't given as a value, since it's what is left of large parts that cancel, on which our codes have disagreed.", "The remaining notes are on the crystal's structure and ground state.", "At its size, the gap in r²SCAN+rVV10 is typically 20 to 40% too narrow, by our tests, and can be under half the real one."]}, "run_times": {"this_property": ["r²SCAN+rVV10 single point with electric field gradients (10 atoms, 128 k-points): 30 s on 4 vCPUs (Intel Xeon)."]}}